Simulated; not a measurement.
{"material": "amorphous Si oxynitride with 83% N", "nominal_atomic_percent": {"N": 48.61, "O": 9.96, "Si": 41.43}, "how_its_cells_were_made": "The learned potential PET-MAD-S 1.6 cooled 6 melts of about 99 atoms (starting temperature 3600 to 4100 K) at 79 to 91 K/ps, with its pressure corrected to DFT's, to 45% of their starting temperature, and then to 300 K in a few ps. VASP, in r²SCAN+rVV10 without spin, then relaxed each glass's atoms and volume at 0 K. Springs kept the hot anions from pairing. So fast a quench leaves more disorder than a real glass has, and the composition may really crystallise or unmix.", "cell": "Number 5 of 6. One cell's values scatter about the glass's.", "atoms_in_the_cell": {"N": 48, "O": 10, "Si": 41}, "structure": {"method": "A learned potential's quench, last relaxed in r²SCAN+rVV10 by our DFT code.", "cubic_cell_side_angstrom": 10.431, "positions_angstrom": {"N": [[9.9, 0.48, 2.5], [7.04, 8.15, 5.58], [8.69, 8.71, 1.53], [8.95, 7.64, 9.26], [7.17, 9.43, 3.59], [4.47, 7.26, 5.98], [4.51, 3.66, 10.11], [3.36, 3.23, 2.54], [8.19, 2.52, 0.52], [2.81, 6.54, 3.35], [7.76, 2.12, 3.41], [6.47, 7.4, 0.15], [9.35, 4.59, 4.67], [4.31, 6.5, 8.92], [4.78, 9.36, 9.53], [7.81, 4.96, 9.53], [3.36, 0.03, 1.37], [3.24, 9.52, 6.92], [6.01, 3.45, 2.35], [4.26, 1.39, 8.0], [0.68, 6.0, 8.45], [5.58, 1.34, 0.21], [5.56, 7.02, 3.46], [8.99, 6.57, 6.73], [2.02, 0.2, 3.84], [7.53, 10.12, 9.95], [10.13, 8.91, 4.27], [8.5, 9.39, 7.35], [6.71, 2.41, 8.7], [8.3, 6.87, 3.53], [4.2, 9.18, 3.95], [2.48, 4.43, 8.44], [3.34, 7.81, 0.71], [0.99, 9.15, 1.53], [0.84, 0.3, 6.49], [6.84, 5.37, 5.35], [3.07, 2.1, 5.39], [8.76, 4.52, 1.87], [8.6, 0.33, 5.3], [6.67, 7.09, 7.98], [5.41, 4.65, 7.53], [5.78, 9.34, 1.56], [0.14, 2.01, 4.58], [4.16, 4.78, 4.88], [5.53, 10.37, 5.94], [0.4, 8.46, 7.21], [5.71, 2.63, 5.39], [2.21, 9.83, 9.2]], "O": [[4.93, 1.1, 3.32], [0.02, 4.03, 10.11], [10.01, 10.13, 9.9], [8.15, 3.93, 7.05], [0.59, 3.85, 6.63], [4.36, 5.5, 1.4], [0.32, 6.11, 3.1], [1.61, 6.1, 5.83], [1.59, 4.19, 4.27], [1.85, 5.57, 0.67]], "Si": [[6.02, 2.27, 3.66], [7.5, 6.67, 9.45], [9.24, 5.51, 3.19], [4.62, 1.47, 6.21], [9.9, 9.87, 1.1], [8.66, 8.54, 3.28], [7.68, 3.16, 2.06], [7.18, 8.87, 0.73], [5.06, 2.24, 9.29], [10.05, 7.16, 7.95], [4.86, 10.32, 0.59], [8.91, 4.08, 0.19], [5.18, 6.57, 7.43], [7.11, 9.88, 5.27], [3.76, 10.17, 8.44], [0.19, 3.57, 5.08], [9.86, 9.7, 6.08], [4.07, 4.79, 8.91], [8.42, 5.14, 6.0], [5.55, 4.29, 5.74], [3.2, 3.45, 4.15], [3.58, 0.15, 3.1], [8.81, 9.4, 9.04], [4.21, 6.45, 4.38], [4.36, 9.05, 5.71], [7.81, 7.83, 6.99], [3.0, 6.38, 1.57], [4.52, 3.86, 1.52], [1.5, 5.9, 4.18], [5.64, 8.73, 3.12], [2.36, 9.3, 0.52], [7.21, 1.4, 10.06], [1.27, 5.0, 9.69], [0.71, 9.81, 3.14], [4.75, 7.7, 10.11], [7.09, 3.98, 8.28], [1.57, 1.15, 5.2], [6.9, 6.84, 4.46], [9.13, 1.21, 3.9], [1.45, 5.13, 7.19], [1.6, 9.56, 7.55]]}}, "density": {"method": "The volume that VASP's r²SCAN+rVV10 gave after the learned potential's quench.", "known_error": "It was 4% from the measured density (root mean square) in 45 oxide glasses and dense films.", "g_per_cm3": 2.9}, "thermal_conductivity": {"method": "Calculated by the harmonic theory of Allen and Feldman, in r²SCAN+rVV10 without spin, by our plane-wave PAW DFT code. That relaxed the cell's atoms again at its volume, to 0.003 eV/Å, and found its force constants by perturbation theory, at 500 eV and Γ. They were interpolated to 4×4×4 wavevectors, with the long-ranged forces of the Born charges. A mode's diffusivity sums its couplings to the others by the heat flux, and we gave that sum's delta function a Gaussian's standard deviation of 1.9 meV, which is four spacings of the lower half of the modes. The modes have Bose–Einstein statistics, and the structure is frozen at every temperature. Anharmonicity, the long free paths of sound waves, any electrons' heat and a film's interfaces are left out.", "known_error": "It usually reads low, and it failed its check on films. For about 55 bulk oxide glasses at room temperature, it gave a median 0.8 of the measured value, and 0.65 to 1.1 for eight in ten. About a quarter of those were measured as diffusivities, which we multiplied by our own heat capacities. For 19 oxide and nitride films the median was 0.8 too, but that range was 0.5 to 1.6, and it predicted the changes between one laboratory's films no better than assuming none. In–Zn and In–Ga–Zn oxides read 0.45 to 0.75, and no oxide of Hf or Zr could be checked. Other temperatures are nearly unchecked, and the cold values can be much lower still, as Si₃N₄'s was at 100 K.", "cautions": ["Some of these results are doubtful; see the notes after them."], "at_300_k_w_per_m_k": 1.31, "along_x_y_and_z_at_300_k_w_per_m_k": [1.42, 1.15, 1.35], "by_temperature_w_per_m_k": {"100 K": 0.478, "150 K": 0.771, "200 K": 1.0, "250 K": 1.17, "300 K": 1.31, "400 K": 1.49, "500 K": 1.6, "600 K": 1.67}, "notes_on_the_results": {"cautions": ["In this cell, halving or doubling the Gaussian changes the value at 100 K by 20%."]}}, "dielectric_response": {"method": "Perturbation theory in r²SCAN+rVV10 by our DFT code, on a shifted 2×2×2 mesh, with the ions' part from the harmonic modes at Γ. One soft mode can dominate that part in a cell.", "known_error": "These weren't themselves checked against measurements. In 356 oxide cells both constants were a median 2% above those of a method in VASP, whose static constant erred by about 25% against measured oxides. That one was 1.6 to 1.8 times too high for five of nine films with much La or Zr, and only 0.4 to 0.6 of the four highest measured constants, those of Nb₂O₅, SrTa₂O₆, LaLuO₃ and a bismuth borate.", "electronic_dielectric_constant": 3.72, "static_dielectric_constant": 7.44, "mean_born_charges_e": {"N": -2.36, "O": -1.98, "Si": 3.25}}, "run_times": ["r²SCAN+rVV10 relaxation, perturbation theory with a field and Allen–Feldman sums in our DFT code (99 atoms): 345 s on 16 vCPUs (AMD EPYC)."]}